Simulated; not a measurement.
{"formula": "Ru(HF2)F4", "space_group": "P-1", "property": "band gap", "method": {"name": "HSE06, without phonons or spin–orbit coupling", "program": "dft", "known_error": "In our one test on a magnet of a 4d or 5d metal HSE06's gap was about 2 eV wider than the measured one, and in 44 magnetic insulators of 3d metals it missed by 0.7 eV on average."}, "notes": ["Whether the gap is direct is judged in the zone of the magnetic cell, which is twice as large as the crystal's primitive cell and folds its bands.", "Excitations within a partly filled d shell can absorb light far below this gap.", "The remaining notes are on the crystal's structure and ground state.", "r²SCAN+rVV10 can choose the wrong magnetic order, or give one to a crystal that really has none."], "caution": "The crystal's structure or ground state is in some doubt; see the notes after the results.", "values": {"band_gap_eV": 3.17, "gap_type": "indirect, but nearly direct", "least_direct_gap_eV": 3.19}, "structure": {"cell": {"a": 4.925, "b": 4.874, "c": 5.084, "alpha": 90.66, "beta": 114.3, "gamma": 119.7}, "sites": [["Ru", "1a", 0, 0, 0], ["H", "1f", 0.5, 0, 0.5], ["F", "2i", 0.1258, 0.3779, 0.2322], ["F", "2i", 0.1929, 0.2365, 0.7749], ["F", "2i", 0.4554, 0.0657, 0.277]], "relaxed_in": "r²SCAN+rVV10", "starting_structure": "a calculated one from the Alexandria database"}, "ground_state": {"method": "r²SCAN+rVV10", "program": "dft", "energy_above_hull_meV_per_atom": 24, "band_gap_eV": 1.54, "magnetic_order": "antiferromagnetic"}, "notes_on_the_results": {"notes": ["The remaining notes are on the crystal's structure and ground state.", "The ground state leaves out spin–orbit coupling, which is strong on Ru, and can change or remove the moments, and with them the order and any gap."]}, "run_times": {"this_property": ["HSE06 single point with band energies (16 atoms, 48 k-points, bands at 6 k-points, spin-polarised): 43 s on 16 vCPUs (Intel Xeon)."]}}